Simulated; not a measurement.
{"formula": "La6MnBi2", "space_group": "P-62m", "property": "plasma frequency and Fermi velocity", "method": {"name": "r²SCAN+rVV10", "program": "The DFT code and BoltzTraP2 26.3.1", "known_error": "In our tests on 28 metals, its plasma frequencies missed the measured ones by 13% in the median and were mostly too high, most of all in the magnets Fe and FeSn, at 1.7 and 2.6 times the measured."}, "notes": ["BoltzTraP2 interpolated the bands from 80 irreducible k-points. The sums over the Fermi surface are at 300 K, without spin–orbit coupling. The plasma frequency is Drude's, unscreened. All electrons are taken to have one mean free path λ, which isn't calculated. Correlations that make electrons heavier are left out.", "These are the figures of the magnetic order that is given, and can change much with that order.", "The remaining notes are on the crystal's structure and ground state.", "r²SCAN+rVV10 can give a metal moments that are too large, or that the real one lacks, and can choose the wrong order."], "structure": {"cell": {"a": 8.745, "c": 4.593}, "sites": [["La", "3f", 0.4104, 0, 0], ["La", "3g", 0.7602, 0, 0.5], ["Mn", "1a", 0, 0, 0], ["Bi", "2d", "1/3", "2/3", 0.5]], "relaxed_in": "r²SCAN+rVV10", "starting_structure": "a calculated one from the Alexandria database"}, "values": {"plasma_frequency_eV": 1.65, "rms_fermi_velocity_1e5_m_per_s": 2.34, "resistivity_times_mean_free_path_1e-16_ohm_m2": 46.9, "lowest_plasma_frequency_eV": 1.44, "highest_plasma_frequency_eV": 2.02, "resistivity_times_mean_free_path_along_best_axis_1e-16_ohm_m2": 31.4, "resistivity_times_mean_free_path_along_worst_axis_1e-16_ohm_m2": 62.3, "spin_polarisation_of_current_percent": 58}, "ground_state": {"method": "r²SCAN+rVV10", "program": "dft", "energy_above_hull_meV_per_atom": 24, "magnetic_order": "ferrimagnetic"}, "notes_on_the_results": {"notes": ["The plasma frequency is 1.44 eV in the ab plane and 2.02 along c, with a root mean square of 1.65.", "The resistivity times λ is 62.3 × 10⁻¹⁶ Ω m² in the ab plane and 31.4 along c, with a harmonic mean of 46.9.", "The mean plasma frequency is 1.47 eV for the majority spin and 0.76 eV for the minority spin, which add in squares. In these sums the two spins have 0.35 and 0.30 states per eV and atom, with root-mean-square velocities of 2.81 and 1.58 × 10⁵ m/s. With one relaxation time, the current's spin polarisation is 58%, in favour of the majority spin."]}, "run_times": {"this_property": ["r²SCAN+rVV10 single point with band energies, 3 runs (9 atoms, 528 k-points, spin-polarised): from 41 s (bands at 36 k-points) to 94 s (bands at 320 k-points) on 16 vCPUs (AMD EPYC), summing to 3.1 min.", "BoltzTraP2, band interpolation and Boltzmann transport, 2 runs (9 atoms): 4 s (13 bands, 36 irreducible k-points) and 4 s (14 bands, 80 irreducible k-points) on 4 vCPUs (AMD EPYC).", "Together these used 51 vCPU-minutes."]}}